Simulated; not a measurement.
{"formula": "Cs2CuPdCl6", "space_group": "I4/mmm", "property": "magnetic ordering temperature, exchange couplings and magnons", "method": {"name": "r²SCAN linear response, with a classical Monte Carlo", "program": "The DFT code and UppASD 6.0.2"}, "notes": ["These values belong to the calculated collinear order, which may well not be the real one, and another order would have others.", "The spins are turned slightly, with all the electrons free to relax, and the energy is mapped on E = −Σ J e·e over pairs of unit vectors, so a positive J favours parallel spins.", "The response leaves out the U with which the crystal was relaxed.", "The model leaves out anisotropy, which can hold a collinear order against a small gain.", "The Curie–Weiss temperature is much rougher than an ordering temperature, and can have the wrong sign where couplings compete.", "A coupling's neighbours are the number of such pairs that an atom of its first site has, on average.", "The remaining notes are on the crystal's structure and ground state.", "r²SCAN+U+rVV10 can choose the wrong magnetic order, or give one to a crystal that really has none."], "caution": "Some of these results are doubtful; see the notes after them.", "values": {"neel_temperature_K": null, "mean_field_temperature_K": null, "curie_weiss_temperature_K": 51, "model_keeps_the_order": false, "magnon_bandwidth_meV": null, "mean_spins_with_what_they_induce_μB": {"Pd": 0.45}, "chief_couplings": [{"pair": "Pd–Pd", "distance_Å": 7.03, "neighbours": 8, "spins": "opposed", "J_meV": 0.26}, {"pair": "Pd–Pd", "distance_Å": 7.09, "neighbours": 4, "spins": "parallel", "J_meV": 0.85}, {"pair": "Pd–Pd", "distance_Å": 9.84, "neighbours": 2, "spins": "parallel", "J_meV": 5.83}, {"pair": "Pd–Pd", "distance_Å": 10.03, "neighbours": 4, "spins": "parallel", "J_meV": -0.54}, {"pair": "Pd–Pd", "distance_Å": 14.05, "neighbours": 8, "spins": "parallel", "J_meV": -0.22}, {"pair": "Pd–Pd", "distance_Å": 15.59, "neighbours": 8, "spins": "opposed", "J_meV": -0.32}, {"pair": "Pd–Pd", "distance_Å": 19.69, "neighbours": 2, "spins": "parallel", "J_meV": 0.3}]}, "structure": {"cell": {"a": 7.092, "c": 9.843}, "sites": [["Cs", "4d", 0, 0.5, 0.25], ["Cu", "2a", 0, 0, 0], ["Pd", "2b", 0, 0, 0.5], ["Cl", "4e", 0, 0, 0.2309], ["Cl", "8h", 0.2623, 0.2623, 0]], "relaxed_in": "r²SCAN+U+rVV10 (U = 3 eV on Cu)", "starting_structure": "a calculated one, made by putting other elements into a structure from the Materials Project or the Crystallography Open Database and relaxing it with the learned potential PET-OMat"}, "ground_state": {"method": "r²SCAN+U+rVV10", "program": "dft", "energy_above_hull_meV_per_atom": 11, "magnetic_order": "antiferromagnetic", "kind_of_order_is_decided_in_this_method": false}, "notes_on_the_results": {"notes": ["An oxide or a halide without a gap is often a false metal, whose couplings can be far from the real crystal's.", "In this calculation it is a metal.", "All of one atom's couplings add up to: Pd +12.5 meV. In such a sum each counts as positive where it favours this order. The model fades them out between 12 and 24 Å, and each sum is of the faded ones, though the chief couplings are given whole. In the model, parallel spins lie 0.35 meV per spin below this order, with the structure held.", "Cooled in UppASD, the model ends in a spiral or canted state, 2.3 meV per spin below this order. That gain is 26.6% of the cooled state's energy. In that state the Pd–Pd pairs at 7.09 Å that are parallel in this order have a mean cosine of +0.03, and the Pd–Pd pairs at 10.03 Å that are parallel in this order have a mean cosine of −0.94.", "In a classical Monte Carlo (UppASD) the cooled state orders at 41 K, against 66 K in mean field. Since that state isn't the collinear order that was calculated, neither of its temperatures is given as a value. Couplings from small turns may not hold so far from the calculated order, so they suggest only that turning some spins would lower it. Moments this small change their size as they turn, which the model leaves out, so the temperatures may be wrong by a factor of two or more.", "The response is on a k-mesh of 245 points, with a smearing of 0.1 eV.", "A metal's distant couplings converge slowly. In our test on 142 metals of up to 16 atoms, by the force theorem, a k-mesh 1.5 times as fine, with the couplings faded out by 36 Å, changed the mean-field temperature by a median 1%. It changed those stiffnesses and magnon speeds that we would give as values by a median 3%, and one in ten by over 14%, and it reversed the order's stability against small turns in 9 of the metals.", "The remaining notes are on the crystal's structure and ground state.", "The magnetic order is undecided, since the lowest states are too close to rank with confidence.", "The crystal comes out as a metal with its U, which suits insulators: a U favours moments, and an order of charges or orbitals that would open a gap can be missed."]}, "run_times": {"this_property": ["r²SCAN single point (20 atoms, 36 k-points, spin-polarised, light settings): 21 s on 4 vCPUs (Intel Xeon).", "r²SCAN single point with exchange couplings (20 atoms, 245 k-points, spin-polarised): 2.9 min on 16 vCPUs (Intel Xeon).", "UppASD, classical Heisenberg Monte Carlo temperature scan with the model's ground state (2 spins and 224 couplings per cell, supercells of some thousands of spins): 4.1 min on 2 vCPUs (Intel Xeon).", "Together these used 57 vCPU-minutes."]}}